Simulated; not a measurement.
{"formula": "V2O3F", "space_group": "Amm2", "property": "band gap", "method": {"name": "HSE06, without phonons or spin–orbit coupling", "program": "dft", "known_error": "In our tests on seven magnetic oxides of Ti or V, HSE06's gap was 0.9 to 2.2 eV wider than the measured one."}, "notes": ["The least direct gap is taken within one spin.", "HSE06's band edges were sought on its k-mesh, at points where the ground state's bands lie at or near their edges, and where its own levels pointed to a narrower gap. So a place that symmetry doesn't fix is usually taken from those bands, and is only rough.", "HSE06 can hold up moments and open a false gap in a compound that is really a metal, as many with one d electron or a mixed valence are.", "Coordinates of k are in the reciprocal axes of the conventional cell.", "The remaining notes are on the crystal's structure and ground state.", "r²SCAN+U can choose the wrong magnetic order, or give one to a crystal that really has none."], "caution": "The crystal's structure or ground state is in some doubt; see the notes after the results.", "values": {"band_gap_eV": 1.93, "gap_type": "indirect", "valence_top_at": "zone-boundary point k = (0.5, 0, 1)", "conduction_bottom_at": "zone-boundary point k = (0.5, 0.5, 0.5)", "least_direct_gap_eV": 2.1, "least_direct_gap_at": "near k = (0.25, 0.4, 0)", "sizes_of_the_largest_moments_within_atomic_spheres_μB": {"V": 1.49}}, "structure": {"cell": {"a": 2.985, "b": 6.293, "c": 6.684}, "sites": [["V", "2a", 0, 0, 0], ["V", "2b", 0.5, 0, 0.4554], ["O", "2a", 0, 0, 0.2629], ["O", "4e", 0.5, 0.1942, 0.9601], ["F", "2a", 0, 0, 0.6618]], "relaxed_in": "r²SCAN+U (U = 1 eV on V)", "starting_structure": "a calculated one from the Alexandria database"}, "ground_state": {"method": "r²SCAN+U", "program": "dft", "energy_above_hull_meV_per_atom": 5, "band_gap_eV": 0.49, "magnetic_order": "ferromagnetic"}, "notes_on_the_results": {"notes": ["Both edges belong to the majority spin.", "The remaining notes are on the crystal's structure and ground state.", "The crystal lies 5 meV per atom above another structure of this formula, one from the Materials Project in space group Imma."]}, "run_times": {"this_property": ["HSE06 single point with band energies (6 atoms, 147 k-points, bands at 8 k-points, spin-polarised): 61 s on 16 vCPUs (AMD EPYC)."]}}